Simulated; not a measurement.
{"formula": "Ba5Pt", "space_group": "Pmma", "property": "plasma frequency and Fermi velocity", "method": {"name": "r²SCAN", "program": "The DFT code and BoltzTraP2 26.3.1", "known_error": "In our tests on 28 metals, its plasma frequencies missed the measured ones by 13% in the median and were mostly too high, most of all in the magnets Fe and FeSn, at 1.7 and 2.6 times the measured."}, "notes": ["BoltzTraP2 interpolated the bands from 430 irreducible k-points. The sums over the Fermi surface are at 300 K, without spin–orbit coupling. The plasma frequency is Drude's, unscreened. All electrons are taken to have one mean free path λ, which isn't calculated. Correlations that make electrons heavier are left out.", "These are the figures of the magnetic order that is given, and can change much with that order.", "The remaining notes are on the crystal's structure and ground state.", "r²SCAN can give a metal moments that are too large, or that the real one lacks, and can choose the wrong order."], "caution": "The crystal's structure or ground state is in some doubt; see the notes after the results.", "values": {"plasma_frequency_eV": 1.66, "rms_fermi_velocity_1e5_m_per_s": 2.5, "resistivity_times_mean_free_path_1e-16_ohm_m2": 48.8, "lowest_plasma_frequency_eV": 1.06, "highest_plasma_frequency_eV": 2.12, "resistivity_times_mean_free_path_along_best_axis_1e-16_ohm_m2": 31.8, "resistivity_times_mean_free_path_along_worst_axis_1e-16_ohm_m2": 97.6, "spin_polarisation_of_current_percent": 18}, "structure": {"cell": {"a": 12.302, "b": 4.641, "c": 10.864}, "sites": [["Ba", "2a", 0, 0, 0], ["Ba", "2e", 0.25, 0, 0.3827], ["Ba", "2f", 0.25, 0.5, 0.0345], ["Ba", "4j", 0.0884, 0.5, 0.6959], ["Pt", "2e", 0.25, 0, 0.8339]], "relaxed_in": "r²SCAN", "starting_structure": "a calculated one from the Alexandria database"}, "ground_state": {"method": "r²SCAN", "program": "dft", "energy_above_hull_meV_per_atom": 75, "magnetic_order": "ferromagnetic", "kind_of_order_is_decided_in_this_method": false}, "notes_on_the_results": {"notes": ["The plasma frequency is 2.12 eV along b, 1.63 along a and 1.06 along c, with a root mean square of 1.66.", "The resistivity times λ is 31.8 × 10⁻¹⁶ Ω m² along b, 50.5 along a and 97.6 along c, with a harmonic mean of 48.8.", "The mean plasma frequency is 1.28 eV for the majority spin and 1.06 eV for the minority spin, which add in squares. In these sums the two spins have 0.46 and 0.42 states per eV and atom, with root-mean-square velocities of 2.65 and 2.31 × 10⁵ m/s. With one relaxation time, the current's spin polarisation is 18%, in favour of the majority spin.", "The remaining notes are on the crystal's structure and ground state.", "The magnetic order is undecided, since the lowest states are too close to rank with confidence."]}, "run_times": {"this_property": ["r²SCAN single point with band energies, 7 runs (12 atoms, 144 k-points, spin-polarised): from 46 s (bands at 75 k-points) to 3.2 min (bands at 320 k-points) on 16 vCPUs, summing to 14 min.", "BoltzTraP2, band interpolation and Boltzmann transport, 4 runs (12 atoms): from 4 s (20 bands, 32 irreducible k-points) to 5 s (22 bands, 430 irreducible k-points) on 4 vCPUs (Intel Xeon), summing to 18 s.", "Together these used 3.8 vCPU-hours."]}}